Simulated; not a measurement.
{"formula": "Sc4Mg5Hf", "space_group": "P4/mmm", "property": "orbital make-up of the electronic states", "method": {"name": "r²SCAN, with Löwdin's projections of the states", "program": "our DFT code", "known_error": "In our tests on 61 crystals, our DFT code and VASP agreed within 0.05 eV on a centre and 1 point on a share nine times in ten, but another choice of orbitals often changes a share by 10 to 60% of itself, and typically moves a centre by 0.1 eV, or by 0.3 for an early metal's d and 0.7 for a metal's p."}, "notes": ["Our DFT code projects the states on free atoms' orbitals, made orthogonal by Löwdin's method, and our own script averages over energy, so counts and shares are approximate.", "A shell's centre is the mean energy of the middle 80% of its filled states, over all its element's atoms, and its marks are the means around their 10% and 90% points. Its count includes its share of the bonds, so a formally empty shell has one too.", "Energies are from the Fermi level, and states are counted down to −17 eV. A shell may have gaps between its marks, so its centre is a mean and needn't be a level. Weight in a distant band can pull a mark far out, and the centre too.", "Densities of states are of both spins, and are converged to about 5%, except beside narrow peaks and in dips. Those at the Fermi level are averaged over about 0.1 eV, so beside a steep edge they take in its tail.", "The rest of the states lies in shells that aren't named, such as most elements' outer s, or in no orbital, as between the atoms. Most metals' empty p shells aren't projected on, so their neighbours' counts and shares take in part of that weight.", "The d shell of Sc is wide enough to take in part of the neighbours' states, so its weight in the filled states and at the Fermi level can be too high.", "These states are calculated without spin–orbit coupling, which would split Hf 5d."], "caution": "The crystal's structure or ground state is in some doubt; see the notes after the results.", "structure": {"cell": {"a": 3.54, "c": 18.166}, "sites": [["Sc", "2g", 0, 0, 0.1016], ["Sc", "2g", 0, 0, 0.3064], ["Mg", "1c", 0.5, 0.5, 0], ["Mg", "2h", 0.5, 0.5, 0.2039], ["Mg", "2h", 0.5, 0.5, 0.4046], ["Hf", "1b", 0, 0, 0.5]], "relaxed_in": "r²SCAN", "starting_structure": "a calculated one from the Alexandria database"}, "values": {"filled_shells": {"Sc 3d": {"electrons_per_atom": 2.1, "centre_eV": -0.92, "lower_mark_eV": -2.5, "upper_mark_eV": -0.1}, "Hf 5d": {"electrons_per_atom": 3.6, "centre_eV": -1.27, "lower_mark_eV": -3.0, "upper_mark_eV": -0.3}}, "states_at_the_fermi_level_per_eV_per_atom": 0.91, "mean_states_per_eV_per_atom_in_ranges_from_the_fermi_level": {"−1.5 to 0 eV": 0.85, "−0.3 to 0 eV": 1.03, "0 to 0.3 eV": 0.84, "0 to 1.5 eV": 0.89}, "shares_at_the_fermi_level_percent": {"Sc 3d": 63, "Hf 5d": 14, "the rest": 23}, "states_at_the_fermi_level_per_eV_per_atom_of_its_element": {"Sc 3d": 1.43, "Hf 5d": 1.32}}, "ground_state": {"method": "r²SCAN", "program": "our DFT code", "energy_above_hull_meV_per_atom": 47, "magnetic_order": "antiferromagnetic", "kind_of_order_is_decided_in_this_method": false}, "notes_on_the_results": {"notes": ["Within 1.5 eV of the Fermi level the density of states, per eV and atom and averaged over about 0.1 eV, is highest (1.49) at the upper end of that range. Within 1.5 eV of the Fermi level it is lowest (0.54) at −1.30 eV.", "The remaining notes are on the crystal's structure and ground state.", "The magnetic order is undecided, since the lowest states are too close to rank with confidence. DFT often gives a metal weak moments that the real one lacks, so this one's may not be real."]}, "run_times": {"this_property": ["Our DFT code, r²SCAN single point with density of states (10 atoms, 300 k-points, 1,444-point k-mesh for the density of states, spin-polarised): 83 s on 16 vCPUs (AMD EPYC)."]}}